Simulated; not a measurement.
{"capacitor": "A film of tetragonal (P4mm) PbTiO₃ (001), 21 cation planes thick, ending in PbO, at the polar bulk's lattice, between RuO₂-ended SrRuO₃(001) electrodes", "model": "It's a periodic stack at 0 K, which starts as one domain with abrupt, coherent interfaces, though the search may move their outermost anions. One slab of the electrode joins the film's top to the next image's bottom, which shorts the capacitor. The cell's area is 15.0 Å², each plane has 1 of the film's cations, and the electrodes are strained onto it. All but three planes at each face of the film move sideways as one, so in its middle the octahedra can't tilt, nor the film polarise in its plane. Each electrode is centred on the fourfold axis of a simple perovskite's cell, and the stack is held to whatever symmetry it has.", "method": "Plane-wave PAW DFT in VASP 6.6.1 at 520 eV, with 6 irreducible k-points, Gaussian smearing of 0.15 eV and no spin. For each face the learned potential PET-MAD proposed structures, from the registries that keep a simple perovskite's fourfold axis, at one orientation of the electrode. The whole stack's atoms and its third cell vector were then relaxed in r²SCAN+rVV10, with PET-MAD proposing the steps. Every other method is a single point on that structure. A barrier is the distance from the Fermi level to the film's band edge, extrapolated to its outermost cations along the straight line of the electrostatic potential at its middle's atoms, whose slope is the field. In a polar (001) fluorite that line is fitted with a tail from each face, which falls to 31% a plane, so its field is the one that the middle would have without the faces' distortions. r²SCAN+rVV10's edges are those of a crystal that repeats the film's middle, on a Γ-centred mesh and without spin–orbit coupling. Each other method's edges are those, moved by its difference from r²SCAN+rVV10 in the bulk. r²SCAN+rVV10, PBEsol, LDA and RPBE, whose gaps are too small, are each self-consistent in the whole stack, as is TASK, whose gap is wider. The values with HSE06's edges keep r²SCAN+rVV10's potential and Fermi level in the stack. HSE06's shift of the bulk's edges is calculated with the PAW file Pb_d, and everything else with Pb_d_GW. The polarisation is the Berry phase of the crystal that repeats the middle, and the displacement field adds the electrons' response to the film's field, by PBEsol's optical permittivity. A layer's offset is null where it lacks a fifth or more of the bulk's anions. A contact is a pair within 1.2 times the sum of its covalent radii, and isn't a bond where anions lie between two metals.", "known_errors": "These ideal interfaces miss our marks against measured ones, which are rough, oxidised and full of defects. Our 52 barriers with HSE06's edges are a mean of 0.6 eV (28%) off, counting three that we couldn't calculate as wholly wrong, and their changes between electrodes 0.47 eV (94%), with 71% of signs right. In GaN the Fermi level always came out too near the valence band, by up to 1.2 eV. In our own tests, HSE06 in the whole stack differed from its edges alone by a mean of 0.15 eV, and by up to 0.7 (25%). An electrode twice as thick moved two stacks' barriers by up to 0.07 eV (3%), and Quantum ESPRESSO matched VASP's PBEsol barriers to a mean of 0.01 eV (under 1%). The barriers' changes on switching also miss our mark. Eight are a mean of 0.7 eV (130%) from measured ones, which is worse than guessing no change. SrRuO₃'s screening length on BaTiO₃ is 2.1 and 3.4 times two measured ones. An electrode twice as thick moved two stacks' changes by 0.05 eV (14 and 10%). Faces of nearly the same energy can have very different barriers, and the search can miss a lower one. Between HfO₂, Hf₀.₅Zr₀.₅O₂ and ZrO₂ on one electrode, beyond the usual shift between those films, 30% of the barriers differed by over 0.25 eV (14% of their mean), and the worst by 2.5 eV, which can reverse the change on switching. So such a difference may come from the face that was found, and not from the film or electrode.", "numerical_checks": "The relaxation took 8 DFT points, and left a largest force of 0.025 eV/Å. A single point with spin ended with moments of up to 1.66 µB, on Ru, and an energy 0.962 eV a cell lower. A finer k-mesh moves PBEsol's barriers by up to 0.069 eV (4.1% of its gap), and the voltage across the film from -1.226 to -1.148 V (by 6%). Spin moves r²SCAN+rVV10's barriers by up to 0.089 eV (4.3% of its gap), and the voltage across the film from -1.410 to -1.375 V (by 2%).", "doubts": ["Some of these results are doubtful; see the notes after them."], "the_film's_bulk": {"lattice": "stress-free", "atoms_in_its_cell": 5, "that_cell's_r²SCAN+rVV10_edges_A": [3.879, 3.879, 4.179], "angles_deg": [90.0, 90.0, 90.0], "gaps_eV": {"r²SCAN+rVV10": 2.04, "PBEsol": 1.7, "LDA": 1.64, "RPBE": 1.78, "TASK": 2.55, "HSE06": 2.94}, "the_polar_phase's_r²SCAN+rVV10_polarisation_across_the_film_uC_per_cm2": 91.8, "its_PBEsol_optical_permittivity": 6.77}, "the_electrodes": {"crystal": "cubic perovskite SrRuO₃", "face": "RuO₂-ended SrRuO₃(001)", "r²SCAN+rVV10_bulk_a_b_c_A": [3.919, 3.919, 3.919], "principal_strains_to_fit_the_film_percent": [-1.0, -1.0], "atomic_planes": 7, "atoms_in_its_first_plane": {"Ru": 1, "O": 2}}, "on_switching": {"about": "The downward state is the upward one inverted. Each electrode keeps one registry in both polarities, but its bonding can change. The effective screening length is ε₀ times the barrier's change over the displacement field's, and is negative where that bonding outweighs the imperfect screening.", "either_electrode": {"electron_barrier_with_the_polarisation_pointing_away_less_towards_it_eV": {"r²SCAN+rVV10": 1.41, "PBEsol": 1.23, "LDA": 1.19, "RPBE": 1.28, "TASK": 1.6, "the_methods_agree_in_sign": "yes", "PBEsol_on_a_finer_k-mesh": 1.15, "r²SCAN+rVV10_with_spin": 1.37}, "r²SCAN+rVV10_effective_screening_length_A": 0.085}}, "polarised_upwards": {"outcome": "It stays polar, with 82% of the bulk's polarisation across its middle.", "between_the_outermost_cation_planes_A": 40.97, "barriers_at_the_bottom_and_top_eV": {"HSE06's edges on r²SCAN+rVV10's line-up": {"for_electrons": [1.9, 0.49], "for_holes": [1.0, 2.41]}, "r²SCAN+rVV10": {"for_electrons": [1.38, -0.03], "for_holes": [0.62, 2.03]}, "PBEsol": {"for_electrons": [1.05, -0.17], "for_holes": [0.6, 1.83]}, "LDA": {"for_electrons": [1.0, -0.19], "for_holes": [0.6, 1.79]}, "RPBE": {"for_electrons": [1.13, -0.15], "for_holes": [0.61, 1.89]}, "TASK": {"for_electrons": [1.65, 0.05], "for_holes": [0.86, 2.46]}, "PBEsol_on_a_finer_k-mesh": {"for_electrons": [1.04, -0.1], "for_holes": [0.61, 1.76]}, "r²SCAN+rVV10_with_spin": {"for_electrons": [1.29, -0.09], "for_holes": [0.71, 2.09]}}, "upward_field_in_the_film_MV_per_cm": {"r²SCAN+rVV10": -3.4, "PBEsol": -3.0, "LDA": -2.9, "RPBE": -3.1, "TASK": -3.9}, "r²SCAN+rVV10_in_the_middle": {"upward_polarisation_of_its_structure_at_no_field_uC_per_cm2": 75.3, "upward_displacement_field_uC_per_cm2": 73.2, "strain_across_the_film_percent": -1.9}, "r²SCAN+rVV10_cation_planes_from_the_bottom": {"height_A": [0.0, 1.93, 4.09, 6.04, 8.19, 10.14, 12.3, 14.24, 16.4, 18.34, 20.5, 22.44, 24.6, 26.54, 28.7, 30.64, 32.8, 34.74, 36.89, 38.81, 40.97], "cations'_offset_above_their_layer's_anions_A": [0.35, 0.26, 0.36, 0.28, 0.36, 0.28, 0.36, 0.28, 0.35, 0.27, 0.36, 0.28, 0.36, 0.28, 0.36, 0.28, 0.36, 0.28, 0.35, 0.26, 0.34], "that_offset_in_the_bulk_A": [0.47, 0.34, 0.47, 0.34, 0.47, 0.34, 0.47, 0.34, 0.47, 0.34, 0.47, 0.34, 0.47, 0.34, 0.47, 0.34, 0.47, 0.34, 0.47, 0.34, 0.47], "states_at_the_Fermi_level_per_eV_and_cation": [0.061, 0.017, 0.0017, 0.00045, 3.4e-05, 1.5e-05, 9e-07, 7.6e-07, 4.9e-08, 4.7e-08, 1e-08, 1.3e-07, 8e-08, 2.4e-06, 1.2e-06, 5.6e-05, 5.2e-05, 0.0018, 0.0031, 0.031, 0.11], "cations'_mean_Bader_charge_e": [1.46, 2.3, 1.43, 2.3, 1.43, 2.3, 1.43, 2.3, 1.43, 2.3, 1.43, 2.3, 1.43, 2.3, 1.43, 2.3, 1.43, 2.3, 1.43, 2.29, 1.43]}, "r²SCAN+rVV10_interfaces": {"bottom": {"outermost_cations_to_the_electrode's_first_plane_A": 2.35, "that_plane's_buckling_A": 0.12, "outermost_non-metals'_heights_beyond_those_cations_A": {"O": [0.35]}, "contacts_from_the_film_to_the_electrode": [{"pair": "O–Ru", "per_nm2": 6.6, "shortest_and_mean_A": [1.93, 1.93]}], "Bader_charge_of_the_electrode's_nearer_half_e_per_nm2": 0.25, "outermost_non-metals'_mean_Bader_charges_e": {"O": -1.08}, "search": "Of 2 structures relaxed on PET-MAD, no other was distinct and low enough to try in DFT."}, "top": {"outermost_cations_to_the_electrode's_first_plane_A": 1.69, "that_plane's_buckling_A": 0.13, "outermost_non-metals'_heights_beyond_those_cations_A": {"O": [-0.34]}, "contacts_from_the_film_to_the_electrode": [{"pair": "O–Ru", "per_nm2": 6.6, "shortest_and_mean_A": [2.11, 2.11]}, {"pair": "Pb–O", "per_nm2": 26.6, "shortest_and_mean_A": [2.54, 2.54]}, {"pair": "Pb–Ru", "per_nm2": 26.6, "shortest_and_mean_A": [3.26, 3.26]}, {"pair": "Pb–Sr", "per_nm2": 6.6, "shortest_and_mean_A": [3.86, 3.86]}], "Bader_charge_of_the_electrode's_nearer_half_e_per_nm2": -3.03, "outermost_non-metals'_mean_Bader_charges_e": {"O": -1.16}, "search": "Of 2 structures relaxed on PET-MAD, no other was distinct and low enough to try in DFT."}}, "r²SCAN+rVV10_structure": {"formula": "Pb11O42Ti10Ru4Sr3", "cell_A": [[3.879, 0.0, 0.0], [0.0, 3.879, 0.0], [0.0, 0.0, 57.085]], "atoms_x_y_z_A": "O 0.00 1.94 -6.37; O 1.94 0.00 -6.37; Ru 1.94 1.94 -6.32; O 1.94 1.94 -4.36; Sr 0.00 0.00 -4.26; O 0.00 1.94 -2.39; O 1.94 0.00 -2.39; Ru 1.94 1.94 -2.27; O 1.94 1.94 -0.35; Pb 0.00 0.00 0.00; O 1.94 0.00 1.67; O 0.00 1.94 1.67; Ti 1.94 1.94 1.93; O 1.94 1.94 3.73; Pb 0.00 0.00 4.09; O 1.94 0.00 5.76; O 0.00 1.94 5.76; Ti 1.94 1.94 6.04; O 1.94 1.94 7.84; Pb 0.00 0.00 8.19; O 1.94 0.00 9.86; O 0.00 1.94 9.86; Ti 1.94 1.94 10.14; O 1.94 1.94 11.94; Pb 0.00 0.00 12.30; O 1.94 0.00 13.96; O 0.00 1.94 13.96; Ti 1.94 1.94 14.24; O 1.94 1.94 16.04; Pb 0.00 0.00 16.40; O 1.94 0.00 18.06; O 0.00 1.94 18.06; Ti 1.94 1.94 18.34; O 1.94 1.94 20.14; Pb 0.00 0.00 20.50; O 1.94 0.00 22.16; O 0.00 1.94 22.16; Ti 1.94 1.94 22.44; O 1.94 1.94 24.24; Pb 0.00 0.00 24.60; O 1.94 0.00 26.26; O 0.00 1.94 26.26; Ti 1.94 1.94 26.54; O 1.94 1.94 28.34; Pb 0.00 0.00 28.70; O 1.94 0.00 30.36; O 0.00 1.94 30.36; Ti 1.94 1.94 30.64; O 1.94 1.94 32.44; Pb 0.00 0.00 32.80; O 1.94 0.00 34.46; O 0.00 1.94 34.46; Ti 1.94 1.94 34.74; O 1.94 1.94 36.54; Pb 0.00 0.00 36.89; O 1.94 0.00 38.55; O 0.00 1.94 38.55; Ti 1.94 1.94 38.81; O 1.94 1.94 40.62; Pb 0.00 0.00 40.97; O 0.00 1.94 42.61; O 1.94 0.00 42.61; Ru 1.94 1.94 42.74; O 1.94 1.94 44.72; Sr 0.00 0.00 44.83; O 0.00 1.94 46.71; O 1.94 0.00 46.71; Ru 1.94 1.94 46.75; O 1.94 1.94 48.73; Sr 0.00 0.00 48.78"}}, "notes_on_the_results": {"doubts": ["In this stack, in r²SCAN+rVV10 a band edge at a face is within 0.3 eV of the Fermi level or past it, so carriers may spill into the film and screen it more than they would with the true gap."]}, "run_times": ["r²SCAN+rVV10 relaxation of the film's bulk crystal in VASP (5 atoms): 538 s on 32 vCPUs (AMD EPYC).", "r²SCAN+rVV10, PBEsol, LDA, RPBE, TASK band edges of the film's bulk crystal in VASP (5 atoms): 48 s on 32 vCPUs (AMD EPYC).", "r²SCAN+rVV10, HSE06 band edges of the film's bulk crystal in VASP (5 atoms): 689 s on 32 vCPUs (AMD EPYC).", "r²SCAN+rVV10 Berry phases and PBEsol optical permittivity of the film's bulk crystal in VASP (5 atoms): 880 s on 32 vCPUs (AMD EPYC).", "r²SCAN+rVV10 relaxation of an electrode's bulk crystal in VASP (5 atoms): 482 s on 16 vCPUs (AMD EPYC).", "search for an interface's structure with the learned potential PET-MAD, 2 runs (35 atoms): 53 to 68 s each on 8 vCPUs (AMD EPYC, Intel Xeon).", "first relaxation of a capacitor with the learned potential PET-MAD (70 atoms): 15 s on 8 vCPUs (AMD EPYC).", "r²SCAN+rVV10 relaxation of a capacitor in VASP, with steps from PET-MAD (70 atoms): 2,625 s on 32 vCPUs (AMD EPYC).", "r²SCAN+rVV10 single point of a capacitor in VASP, with Bader charges by critic2 (70 atoms): 791 s on 32 vCPUs (AMD EPYC).", "PBEsol, LDA, RPBE single points of a capacitor in VASP (70 atoms): 606 s on 32 vCPUs (AMD EPYC).", "PBEsol single point of a capacitor in VASP (70 atoms): 630 s on 32 vCPUs (AMD EPYC).", "r²SCAN+rVV10 single point of a capacitor with spin in VASP (70 atoms): 1,252 s on 32 vCPUs (AMD EPYC).", "TASK single point of a capacitor in VASP (70 atoms): 587 s on 32 vCPUs (AMD EPYC).", "r²SCAN+rVV10 band edges and Berry phase of a crystal that repeats the film's middle in VASP (5 atoms): 109 s on 32 vCPUs (AMD EPYC)."]}